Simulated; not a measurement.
{"formula": "Ca2LaIr", "space_group": "Cmcm", "property": "relaxed structure and formation energy", "method": {"name": "r²SCAN+rVV10", "program": "our DFT code", "known_error": "On layered crystals in our tests, it missed measured formation enthalpies by 0.08 eV per atom and volumes by 1.9% on average. Its competing phases and elements may have used one too. Put on one zero, their energies agreed within 0.13 meV per atom in nine of ten, but about one magnetic run in fifty ended in another state."}, "notes": ["A learned potential took the relaxation's first steps, and DFT finished it. No distortion of lower symmetry was looked for, except any that an order of spins or orbitals brings, so the crystal may be unstable against one.", "The values with spin–orbit coupling rest on a further run, with no atom moved. All the others leave it out. In our tests on six compounds, our DFT code and VASP differed by 0.01 eV per atom on average in the coupling's effect on the formation energy.", "The hull is built from a list of measured and predicted phases of these elements, in the same method. Most of those were relaxed by a learned potential and then loosely by DFT, which in a few left the potential's cell as it was.", "In our tests the cohesive energies of 22 transition metals missed by 0.4 eV per atom on average, and a compound carries its elements' errors in proportion.", "The states at the Fermi level are averaged over about 0.1 eV.", "The formation energy is relative to fcc Ca, double hcp La and fcc Ir.", "Our list of phases has no other structure of this formula, so none was compared."], "structure": {"cell": {"a": 3.999, "b": 13.057, "c": 9.512}, "sites": [["Ca", "8f", 0, 0.1533, 0.0712], ["La", "4c", 0, 0.4142, 0.25], ["Ir", "4c", 0, 0.7724, 0.25]], "relaxed_in": "r²SCAN+rVV10", "before_relaxation": {"source": "a calculated one from the Open Quantum Materials Database", "space_group": "Cmcm", "cell": {"a": 4.037, "b": 13.008, "c": 9.587}, "sites": [["Ca", "8f", 0, 0.1529, 0.0698], ["La", "4c", 0, 0.4159, 0.25], ["Ir", "4c", 0, 0.7723, 0.25]]}}, "values": {"formation_energy_eV_per_atom": -0.396, "energy_above_hull_meV_per_atom": 7, "cohesive_energy_eV_per_atom": 4.46, "band_gap_eV": 0.0, "states_at_fermi_level_per_eV_per_atom": 0.46, "unenhanced_sommerfeld_coefficient_mJ_per_K2_per_mol_of_atoms": 1.08, "density_g_per_cm3": 5.5, "volume_Å3_per_atom": 31.04, "magnetic_order": "none", "formation_energy_with_spin_orbit_eV_per_atom": -0.374, "band_gap_with_spin_orbit_eV": 0.0, "states_at_fermi_level_with_spin_orbit_per_eV_per_atom": 0.49, "dimensions_of_bonding": 2, "is_polar": false, "nearest_neighbours_Å": {"La–Ir": 2.72, "Ca–Ir": 3.05}, "neighbours": {"Ca": "3 Ir (2 at 3.05 and 1 at 3.21 Å), 3 Ca (1 at 3.40 and 2 at 3.49 Å) and 3 La (2 at 3.76 and 1 at 3.81 Å)", "La": "2 Ir at 2.72 Å (94° apart), 6 Ca (4 at 3.76 and 2 at 3.81 Å) and 2 La at 4.00 Å", "Ir": "2 La at 2.72 Å (94° apart) and 6 Ca (4 at 3.05 and 2 at 3.21 Å)"}, "shortest_distances_of_other_pairs_Å": {"Ir–Ir": 4.0}, "lowest_mixture_of_other_formulas": [{"formula": "Ca5Ir", "space_group": "Pnma", "share_of_atoms": 0.6, "formation_energy_eV_per_atom": -0.209, "structure_is_from": "the Materials Project"}, {"formula": "La5Ir3", "space_group": "P4/ncc", "share_of_atoms": 0.4, "formation_energy_eV_per_atom": -0.695, "structure_is_from": "the Materials Project"}], "energy_above_that_mixture_meV_per_atom": 7}, "notes_on_the_results": {"notes": ["The strongest bonds, judged by their lengths, form layers, and the shortest contact between those is Ca–La at 4.08 Å.", "The relaxed crystal is itself among the listed phases, one from OQMD.", "No lower state came from starting with parallel spins."]}, "run_times": {"relaxation_and_ground_state": ["The learned potential PET-MAD, first guess at the structure, which DFT may not use (8 atoms): 18 s on 4 vCPUs (AMD EPYC).", "Our DFT code, r²SCAN+rVV10 single point, 4 runs (8 atoms): from 9 s (144 k-points, light settings) to 23 s (144 k-points, spin-polarised, light settings) on 4 vCPUs (AMD EPYC), summing to 64 s.", "Our DFT code, r²SCAN+rVV10 single point (8 atoms, 432 k-points): 11 s on 16 vCPUs (AMD EPYC).", "Our DFT code, r²SCAN+rVV10 relaxation (8 atoms, 160 k-points, 4 steps): 14 s on 16 vCPUs (AMD EPYC).", "Our DFT code, r²SCAN+rVV10 single point with band energies (8 atoms, 180 k-points, bands at 168 k-points): 16 s on 16 vCPUs (AMD EPYC).", "Our DFT code, r²SCAN+rVV10 single point with density of states (8 atoms, 96 k-points, 768-point k-mesh for the density of states): 12 s on 16 vCPUs (AMD EPYC).", "Our DFT code, r²SCAN+rVV10+SOC single point with density of states (8 atoms, 96 k-points, 768-point k-mesh for the density of states): 39 s on 16 vCPUs (AMD EPYC).", "Together these used 30 vCPU-minutes."]}}